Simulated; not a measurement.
{"formula": "Nd2ReC2", "space_group": "Pnma", "property": "optical response and colour of a metal", "method": {"name": "r²SCAN", "program": "our DFT code", "known_error": "In our tests on 21 metals, its reflectance near 633 nm missed the measured one by 4 percentage points in the median, but by 19 to 28 in copper, TiN and AuAl₂, and in an earlier test by 38 in VN."}, "notes": ["The spectrum is that of independent particles, without local fields or spin–orbit coupling. The free electrons' damping isn't calculated, but taken as 0.1 eV. The transitions between bands are smeared by 0.1 eV, and their lifetimes, which would smooth peaks and dips, are left out.", "A reflectance is a flat surface's at normal incidence, and the colour is that of its mirror reflection in daylight. They and ε are means over polarisations. The film is free-standing and has that mean ε, and the sunlight is AM1.5G. The sphere is far smaller than the wavelength, and a value for a range is a mean over photon energy.", "The 4f electrons of Nd are held in the core, so every transition from or to them is missing.", "The lowest plasmon is taken as the first energy at which ε₁ rises through zero with an ε₂ under 2, or under 5 if that zero is sharp. The strongest peak of energy loss can lie far higher. Over 8 eV ε₁ often grazes zero, so the plasmon can be many eV wide, and another zero could have counted. Its energy hasn't been tested against measurement.", "The remaining notes are on the crystal's structure and ground state.", "Nd is calculated as trivalent, with its 4f electrons held in the core, so their moment and levels are left out. Its PAW file is pslibrary's, regenerated with an added f projector that was set by agreement with VASP.", "The ground state's values with spin–orbit coupling are our DFT code's without it, plus the changes that VASP finds in r²SCAN, since our DFT code can't add it with our PAW files that hold 4f electrons in the core."], "values": {"unscreened_plasma_energy_of_free_electrons_eV": 2.42, "least_unscreened_plasma_energy_over_polarisations_eV": 1.95, "polarisation_of_plasmon_and_onset": "along a", "lowest_plasmon_eV": 15.41, "interband_onset_eV": null, "reflectance_percent": {"450 nm": 36, "550 nm": 45, "633 nm": 45, "650 nm": 45}, "permittivity_at_633_nm": {"ε1": 4.0, "ε2": 15}, "interband_ε2": {"0.5 eV": 31, "0.75 eV": 24, "1 eV": 20, "1.25 eV": 21, "1.5 eV": 20, "2 eV": 15, "3 eV": 10, "5 eV": 7.8}, "colour_CIELAB": {"L*": 73, "a*": -3, "b*": 8, "C*": 9}, "sunlight_absorbed_by_an_opaque_piece_percent": 53, "daylight_through_a_10_nm_film_percent": 31, "width_of_hyperbolic_range_eV": 0.0, "absorption_of_a_small_sphere_in_water_um2_per_um3": {"400 to 700 nm": 17, "700 to 1350 nm": 6.2}, "mean_interband_ε2_from_800_to_2500_nm": 22}, "structure": {"cell": {"a": 6.696, "b": 5.358, "c": 10.222}, "sites": [["Nd", "4c", 0.0268, 0.25, 0.2129], ["Nd", "4c", 0.1883, 0.25, 0.5508], ["Re", "4c", 0.2304, 0.25, 0.8568], ["C", "4c", 0.3106, 0.25, 0.035], ["C", "4c", 0.466, 0.25, 0.7418]], "relaxed_in": "r²SCAN", "starting_structure": "a calculated one from the Materials Project"}, "ground_state": {"method": "r²SCAN", "program": "our DFT code", "energy_above_hull_meV_per_atom": 0, "magnetic_order_without_4f_moments": "none"}, "notes_on_the_results": {"notes": ["The free electrons' plasma energy is 2.42 eV (2.8 along a, 2.4 along b and 2.0 along c). The plasmon is given for light polarised along a, where the crystal conducts best. That polarisation's ε₁ first rises through zero at 0.50 eV, but with an ε₂ of 33 that is too damped to count as a plasmon. The lowest zero that is sharp, or has little loss, is the plasmon at 15.41 eV.", "For light polarised along a, the ε₂ of the transitions between bands is already over 1 at 0.3 eV, the lowest energy that is looked at, so no onset is given. A clear window, in which it stays under 1 just above the plasmon, is looked for only where the plasmon lies under 5 eV.", "At 633 nm, depending on the polarisation, it reflects 48% along a, 39% along b and 48% along c, a contrast of 9 points.", "Between 0.5 and 5 eV, a small sphere of it in water absorbs with its most prominent peak at 2.72 eV, where its cross-section for each volume is 24 μm² per μm³ and ε is 0.06 + 8.5i for the polarisation that absorbs most. By 5 eV that cross-section has risen further, to 49. The sphere's plasmon needs ε₁ near −3.5 and a small ε₂.", "From 5.59 eV to 8 eV, the highest that is looked at, ε₁ is negative for one polarisation and positive for another, and that is the widest of several such stretches. But to count as hyperbolic it has to be larger in size than ε₂ in both, and no such range is 0.05 eV wide. Within that stretch it comes nearest at 6.08 eV, where ε is 1.2 + 7.5i along a, 0.22 + 6.0i along b and −1.4 + 8.0i along c."]}, "run_times": {"this_property": ["Our DFT code, r²SCAN single point with independent-particle optics (20 atoms, 180 k-points, 167 empty bands): 51 min on 16 vCPUs (AMD EPYC)."]}}